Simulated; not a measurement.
{"formula": "MgMn5O8", "space_group": "I-4m2", "property": "electronic permittivity and Born charges", "method": {"name": "HSE06 perturbation theory, with the ions held, on the structure from r²SCAN+U (U = 1.7 eV on Mn), in its magnetic order and averaged over that order's domains", "program": "dft", "known_error": "In our tests of HSE06 on 15 magnetic insulators, beside four in which it gave no value or didn't finish, the electronic permittivity was typically 6% from the measured one, and no crystal's mean error was much over 10%, except in two compounds of Eu, whose values were 20 and 51% too high."}, "notes": ["The indices and the reflectance, at normal incidence, hold well below the gap and above the vibrations, and the polarisability is by Clausius and Mossotti's relation. A single permittivity is a mean over directions, and the single index and the reflectance follow from the mean electronic permittivity. The principal indices are listed lowest first, and the birefringence is their spread.", "Tensors have x along a and y in the plane of a and b, and a Born tensor is that of the atom at its site's listed position, with a row for each direction of the field. An element's sites are numbered in the structure's order.", "The structure's stability wasn't tested in HSE06.", "The remaining notes are on the crystal's structure and ground state.", "In our tests on oxides, the gap in r²SCAN with a U missed measured ones by 0.5 eV on average, and was about as often too wide as too narrow.", "r²SCAN+U can choose the wrong magnetic order, or give one to a crystal that really has none."], "caution": "Some of these results are doubtful; see the notes after them.", "values": {"electronic_permittivity": 4.41, "refractive_index": 2.1, "principal_refractive_indices": [1.917, 2.185, 2.185], "birefringence": 0.268, "reflectance_below_the_gap": 0.126, "electronic_polarisability_Å3_per_formula_unit": 19.8, "electronic_permittivity_tensor": [[4.77, 0, 0], [0, 4.77, 0], [0, 0, 3.67]], "born_charges_e": [{"site": "Mg", "mean": 2.28, "tensor": [[2.37, 0, 0], [0, 2.37, 0], [0, 0, 2.11]]}, {"site": "Mn1", "mean": 2.31, "tensor": [[2.38, 0, 0], [0, 2.38, 0], [0, 0, 2.19]]}, {"site": "Mn2", "mean": 3.02, "tensor": [[4.48, 0, -0.65], [0, 2.15, 0], [-0.44, 0, 2.43]]}, {"site": "O1", "mean": -2.1, "tensor": [[-2.05, 0, -0.19], [0, -2.46, 0], [-0.12, 0, -1.79]]}, {"site": "O2", "mean": -2.07, "tensor": [[-1.86, 0, 0], [0, -2.63, 0], [0.02, 0, -1.72]]}]}, "structure": {"cell": {"a": 5.754, "c": 9.415}, "sites": [["Mg", "2a", 0, 0, 0], ["Mn", "2c", 0, 0.5, 0.25], ["Mn", "8i", 0.2512, 0, 0.3757], ["O", "8i", 0.2221, 0, 0.6172], ["O", "8i", 0.2741, 0, 0.129]], "relaxed_in": "r²SCAN+U (U = 1.7 eV on Mn)", "starting_structure": "a calculated one from the Materials Project"}, "ground_state": {"method": "r²SCAN+U", "program": "dft", "energy_above_hull_meV_per_atom": 2, "magnetic_order": "ferrimagnetic", "kind_of_order_is_decided_in_this_method": false}, "notes_on_the_results": {"notes": ["Where the gap without exact exchange is narrow or closed, as it is here, HSE06's electronic permittivity can be far off.", "The remaining notes are on the crystal's structure and ground state.", "The magnetic order is undecided, since most of the net moment is that of Mn spins, alone or in chains or layers, on which the other spins' couplings largely cancel, and no order was obtained that differs only in that these alternate.", "In its magnetic order, a distortion strains the crystal by up to 0.4% and shifts atoms by up to 0.01 Å, which is averaged out in the structure that is given."]}, "run_times": {"this_property": ["HSE06 single point (14 atoms, 60 k-points, spin-polarised): 2.6 min on 16 vCPUs (AMD EPYC).", "HSE06 DFPT permittivity and Born charges with their ground state (14 atoms, 60 k-points, further k-points of its own for the field's response, spin-polarised): 5.9 min on 32 vCPUs (Intel Xeon).", "Together these used 3.8 vCPU-hours."]}}